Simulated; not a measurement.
{"formula": "Mg2Ir5AlB2", "space_group": "P4/mbm", "property": "Seebeck coefficient against doping and temperature", "of": {"carriers": "holes"}, "method": {"name": "Boltzmann equation at a constant relaxation time, on r²SCAN's bands with spin–orbit coupling", "program": "The DFT code and BoltzTraP2 26.3.1", "known_error": "In our tests on six undoped semimetals at 300 K, it had the wrong sign in four, and missed the measured coefficients by 9 to 177 μV/K. In later tests with the DFT code on ScAs and WSi₂, whose bands overlap by over 1 eV, it had the right signs, and missed their small coefficients by up to 7 μV/K. Our only test on a doped crystal whose bands overlap by over 0.1 eV in r²SCAN was Cu₃SbSe₄, which is really a semiconductor, and there it missed measured coefficients by up to 340 μV/K. Our checks add no k-points between the lines that a note describes, so a value can occasionally be off by several times what they show, above all where many bands cross near an edge, as in a supercell."}, "notes": ["Each mass is that of one parabolic band with as many holes and the same conductivity or Seebeck coefficient. Those are of the holes alone, and count the undoped crystal's own among them.", "The values without an axis are for grains of all orientations side by side.", "While one sign of carrier conducts, the coefficient depends on how the relaxation time changes with energy, and not on its length. The second set of values has scattering in proportion to the density of states, which in doped crystals missed measurements by more, nearly always falling short, and sometimes had the wrong sign. Among undoped semimetals it had the measured sign in CoSi, NbP, NbAs, TaAs and ScAs, but on r²SCAN's bands not in Fe₂VAl.", "Doping only moves the Fermi level in the static crystal's bands, which is crude at 10²¹ per cm³. Phonon drag and polarons are left out, and whether the crystal can be so doped or so heated isn't calculated."], "caution": "Some of these results are doubtful; see the notes after them.", "values": {"net_doping_per_cm3": [1e+18, 1e+19, 1e+20, 1e+21], "seebeck_coefficient_microvolt_per_K": {"300 K": [6, 6, 6, 5], "600 K": [9, 9, 9, 8], "900 K": [12, 12, 12, 11]}, "seebeck_coefficient_with_scattering_by_density_of_states_microvolt_per_K": {"300 K": [0, 1, 1, 2], "600 K": [-6, -6, -5, -6], "900 K": [-14, -14, -14, -16]}, "seebeck_coefficient_by_axis_microvolt_per_K": {"a": {"300 K": [-5, -5, -6, -8], "600 K": [-11, -11, -11, -14], "900 K": [-13, -13, -13, -16]}, "c": {"300 K": [13, 13, 13, 12], "600 K": [22, 22, 22, 21], "900 K": [28, 28, 28, 26]}}, "conductivity_over_relaxation_time_1e18_per_ohm_m_s": {"300 K": [330, 330, 340, 350], "600 K": [330, 330, 330, 340], "900 K": [330, 330, 330, 340]}, "conductivity_over_relaxation_time_by_axis_1e18_per_ohm_m_s": {"a": {"300 K": [200, 200, 200, 190], "600 K": [200, 200, 200, 190], "900 K": [190, 190, 190, 190]}, "c": {"300 K": [600, 600, 610, 660], "600 K": [600, 600, 610, 650], "900 K": [600, 600, 600, 640]}}, "undoped_seebeck_coefficient_microvolt_per_K": {"300 K": 6, "600 K": 9, "900 K": 12}, "undoped_seebeck_coefficient_with_scattering_by_density_of_states_microvolt_per_K": {"300 K": 0, "600 K": -6, "900 K": -14}, "undoped_seebeck_coefficient_by_axis_microvolt_per_K": {"a": {"300 K": -5, "600 K": -11, "900 K": -13}, "c": {"300 K": 13, "600 K": 22, "900 K": 28}}, "undoped_conductivity_over_relaxation_time_1e18_per_ohm_m_s": {"300 K": 330, "600 K": 330, "900 K": 330}, "undoped_conductivity_over_relaxation_time_by_axis_1e18_per_ohm_m_s": {"a": {"300 K": 200, "600 K": 200, "900 K": 190}, "c": {"300 K": 600, "600 K": 600, "900 K": 600}}, "undoped_carriers_of_each_sign_per_cm3": {"300 K": 6.6e+21, "600 K": 6.6e+21, "900 K": 6.6e+21}, "fermi_level_below_the_valence_band_top_eV": {"300 K": [1.14, 1.14, 1.14, 1.19], "600 K": [1.13, 1.13, 1.14, 1.18], "900 K": [1.13, 1.13, 1.13, 1.18]}, "conductivity_mass_in_electron_masses": {"300 K": [0.79, 0.79, 0.79, 0.83], "600 K": [0.79, 0.8, 0.8, 0.84], "900 K": [0.8, 0.8, 0.81, 0.86]}, "seebeck_mass_in_electron_masses": {"300 K": [1.1, 1.1, 1.1, 0.91], "600 K": [0.86, 0.86, 0.85, 0.76], "900 K": [0.76, 0.76, 0.75, 0.7]}, "highest_power_factor_over_relaxation_time_1e10_W_per_m_K2_s": {"300 K": null, "600 K": 2.9, "900 K": 4.9}, "doping_at_that_power_factor_per_cm3": {"300 K": null, "600 K": 1e+17, "900 K": 1e+17}, "seebeck_coefficient_at_that_power_factor_microvolt_per_K": {"300 K": null, "600 K": 9, "900 K": 12}, "overlap_of_these_bands_eV": 1.79}, "structure": {"cell": {"a": 9.387, "c": 2.919}, "sites": [["Mg", "4g", 0.1766, 0.6766, 0], ["Ir", "2c", 0, 0.5, 0.5], ["Ir", "8j", 0.0712, 0.2141, 0.5], ["Al", "2a", 0, 0, 0], ["B", "4g", 0.3741, 0.8741, 0]], "relaxed_in": "r²SCAN", "starting_structure": "a calculated one from the Materials Project"}, "ground_state": {"method": "r²SCAN", "program": "dft", "energy_above_hull_meV_per_atom": 0, "magnetic_order": "none"}, "notes_on_the_results": {"notes": ["The undoped crystal's own electrons and holes change the coefficient by 10 μV/K or more up to 10²¹ per cm³ at 300 K, up to 10²¹ at 600 K and up to 10²¹ at 900 K, and the second set's often at heavier doping and lower temperature too. Those values hang on the overlap, and on giving electrons and holes the same relaxation time. r²SCAN can close a real gap.", "The bands have an overlap of 1.79 eV, against an overlap of 1.84 eV without spin–orbit coupling. A narrow gap or an overlap can change much with the method, and these results with it.", "Within 0.3 eV of their top, the valence bands have maxima at a point near k = (0.29, 0.29, 0.5) (4 valleys), at Z (one valley, 0.02 eV lower) and at Z (one valley, 0.30 eV lower). Here k is in the reciprocal axes of the conventional cell. Valleys with a barrier of under 15 meV between them count as one. Where two bands cross, the interpolation can make the crossing look like a valley.", "The sums count the calculated bands' states within 1.2 eV of the band edges, with BoltzTraP2's limit on the Fermi function's argument (fd._FD_XMAX) set to 60. For the second set, our script finds the mean squared velocity at each energy in bins of 0.005 meV, on up to eight randomly shifted k-meshes.", "BoltzTraP2 interpolated the bands from 1,599 k-points that symmetry leaves distinct, and misses further points in and around the overlap by about 3 meV. The crystal's lattice planes lie up to 9.4 Å apart, so each k-point near a band edge was put on a line of 12 across the zone, at right angles to those planes. As a check, the sums were repeated with lines of half as many, and on a coarser mesh of the interpolated bands, each time with other random shifts. That changes the given tables of Seebeck coefficients and conductivities by 2% or less, with a coefficient's size taken as at least 86 μV/K and at most 500. Any that it changes by over 5%, or doesn't give, is null, as is an axis's coefficient wherever its conductivity is. So is any mass or power factor that rests on one, or itself changes by over 10%, or whose best doping isn't settled.", "If the real crystal has a gap, even HSE06 may leave it too narrow or closed, since the structure was relaxed without one, which can move the bonds that set it.", "The undoped values hang on the overlap, and the coefficient above all on the assumption that electrons and holes have the same relaxation time. At 600 and 900 K the two sets disagree even in its sign, so the bands alone don't settle it.", "The highest power factor is sought among the dopings of 10¹⁷ to 10²¹ per cm³ that give the coefficient the carriers' own sign, and leave the Fermi level within 0.5 eV of the overlap. At 600 and 900 K it is still rising at one of those limits. At 600 and 900 K its coefficient is under 100 μV/K in size, so the carriers' own conduction of heat would leave a poor thermoelectric."]}, "run_times": {"this_property": ["r²SCAN+SOC single point with band energies, 6 runs (20 atoms, 224 k-points): from 39 s (bands at 27 k-points) to 91 s (bands at 128 k-points) on 16 vCPUs (AMD EPYC), summing to 7.4 min.", "r²SCAN+SOC single point with band energies, 6 runs (20 atoms, 224 k-points): from 81 s (bands at 161 k-points) to 8.6 min (bands at 160 k-points) on 16 vCPUs (Intel Xeon), summing to 21 min.", "BoltzTraP2, band interpolation and Boltzmann transport, 3 runs (20 atoms, 27 bands): from 54 s (1,295 irreducible k-points) to 1.8 min (1,599 irreducible k-points) on 4 vCPUs, summing to 3.8 min.", "BoltzTraP2, band interpolation and search for valleys (20 atoms, 27 bands, 641 irreducible k-points): 9 s on 4 vCPUs (AMD EPYC).", "Together these used 7.8 vCPU-hours."]}}